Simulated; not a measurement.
{"formula": "RbInNpCl6", "space_group": "P4_2nm", "property": "Bader charges", "method": {"name": "r²SCAN+U (U = 1 eV on Np), with Bader's analysis of the density", "program": "our DFT code", "known_error": "In our tests on over 100 crystals, our DFT code's and VASP's mean charges of an element differed by 0.01 e in the median, and by about 0.3 e at most, in perchlorates, where our DFT code's match a calculation with all the electrons."}, "notes": ["A Bader charge is not an oxidation state: in a salt it's usually smaller, and in an alloy it also counts how the atoms share the space.", "Our own script averages the atoms' charges, and gives any maximum of the density on a bond between two like atoms of a non-metal or metalloid to those atoms.", "The values leave out spin–orbit coupling.", "The remaining notes are on the crystal's structure and ground state.", "The ground state's moments on neptunium are the spins alone, without the orbital moments that spin–orbit coupling brings. The real moments on neptunium, and their order, may be quite different, or they may vanish.", "r²SCAN+U can choose the wrong magnetic order, or give one to a crystal that really has none."], "caution": "The crystal's structure or ground state is in some doubt; see the notes after the results.", "structure": {"cell": {"a": 7.041, "c": 13.636}, "sites": [["Rb", "2a", 0, 0, 0], ["In", "2a", 0, 0, 0.3312], ["Np", "2a", 0, 0, 0.663], ["Cl", "4c", 0.1759, 0.1759, 0.5188], ["Cl", "4c", 0.1856, 0.1856, 0.7995], ["Cl", "4c", 0.2373, 0.2373, 0.1671]], "relaxed_in": "r²SCAN+U (U = 1 eV on Np)", "starting_structure": "a calculated one from the Alexandria database"}, "values": {"mean_charges_e": {"Rb": 0.89, "In": 0.86, "Np": 2.36, "Cl": -0.68}, "mean_basin_volumes_Å3": {"Rb": 29.0, "In": 32.4, "Np": 18.5, "Cl": 36.1}}, "ground_state": {"method": "r²SCAN+U", "program": "our DFT code", "energy_above_hull_meV_per_atom": 145, "magnetic_order": "ferromagnetic", "kind_of_order_is_decided_in_this_method": false}, "notes_on_the_results": {"notes": ["The basins leave out 12% of the cell, where the density is under 0.001 electrons per bohr³.", "The remaining notes are on the crystal's structure and ground state.", "The magnetic order is undecided, since the lowest states are too close to rank with confidence. The spins lie 7.0 Å or more apart and hardly couple, so they would be paramagnetic at all but the lowest temperatures.", "The gap depends on the order: in r²SCAN+U and on the same k-points, another state, with opposed spins and no net moment, has a gap that is 0.07 eV wider."]}, "run_times": {"this_property": ["Our DFT code, r²SCAN+U single point with Bader charges (18 atoms, 64 k-points, spin-polarised): 59 s on 16 vCPUs (Intel Xeon)."]}}